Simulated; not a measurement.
{"formula": "Ba3MgZn3", "space_group": "Cmcm", "property": "electric field gradients and quadrupole couplings", "method": {"name": "r²SCAN", "program": "dft", "known_error": "In our tests on 74 crystals, none a known magnet or with a U, 83 quadrupole couplings lay typically 10% from the measured ones, but small ones can be far off, and in four salts with nearly degenerate d orbitals Fe's Mössbauer splittings were mostly 1.6 to 3 times too large."}, "notes": ["The gradients are for atoms at rest. Vzz is the tensor's principal value of largest size. A coupling is the size of eQVzz/h, for the isotope's tabulated quadrupole moment Q (Stone, IAEA, INDC(NDS)-0833, 2021). A site's number counts its element's sites in the structure's order.", "The gradients are those of the magnetic state, whose order, uneven filling of the orbitals or slight distortion can give a site a gradient or an asymmetry that the structure's symmetry forbids. Where it makes a site's atoms differ, the largest is given. An NQR line leaves out the hyperfine field of that order, which would split it."], "caution": "Some of these results are doubtful; see the notes after them.", "structure": {"cell": {"a": 4.859, "b": 12.397, "c": 15.451}, "sites": [["Ba", "4c", 0, 0.008, 0.25], ["Ba", "8f", 0, 0.2703, 0.6053], ["Mg", "4a", 0, 0, 0], ["Zn", "4c", 0, 0.3172, 0.25], ["Zn", "8f", 0, 0.4426, 0.0792]], "relaxed_in": "r²SCAN", "starting_structure": "a calculated one from the Alexandria database"}, "values": {"sites": {"Ba1": {"Vzz_1e21_V_per_m2": 5.93, "asymmetry": 0.56, "isotope": "137Ba", "quadrupole_coupling_size_MHz": 33.9, "highest_NQR_line_MHz": 17.8}, "Ba2": {"Vzz_1e21_V_per_m2": 6.57, "asymmetry": 0.94, "isotope": "137Ba", "quadrupole_coupling_size_MHz": 37.5, "highest_NQR_line_MHz": 21.3}, "Mg": {"Vzz_1e21_V_per_m2": -1.48, "asymmetry": 0.6, "isotope": "25Mg", "quadrupole_coupling_size_MHz": 7.1, "highest_NQR_line_MHz": 2.01}, "Zn1": {"Vzz_1e21_V_per_m2": 2.39, "asymmetry": 0.24, "Vzz_axis": "along a", "isotope": "67Zn", "quadrupole_coupling_size_MHz": 7.04, "highest_NQR_line_MHz": 2.09}, "Zn2": {"Vzz_1e21_V_per_m2": 3.99, "asymmetry": 0.01, "Vzz_axis": "at 88° to its shortest bond (to Mg)", "isotope": "67Zn", "quadrupole_coupling_size_MHz": 11.8, "highest_NQR_line_MHz": 3.53}}}, "ground_state": {"method": "r²SCAN", "program": "dft", "energy_above_hull_meV_per_atom": 38, "magnetic_order": "ferromagnetic", "kind_of_order_is_decided_in_this_method": false}, "notes_on_the_results": {"notes": ["At Ba1, Ba2 and Mg, a coarser mesh of k-points may change the gradient by up to a quarter, or by 0.04 × 10²¹ V/m² where it is small.", "Where the asymmetry is near 1, Vzz's sign and axis say little.", "The remaining notes are on the crystal's structure and ground state.", "The magnetic order is undecided, since a rougher run with opposed spins, which are slight within the atomic spheres, ended near or below parallel spins and wasn't followed up. DFT often gives a metal weak moments that the real one lacks, so this one's may not be real."]}, "run_times": {"this_property": ["r²SCAN single point with electric field gradients, 2 runs (14 atoms, spin-polarised): 70 s (192 k-points) and 1.9 min (480 k-points) on 16 vCPUs (AMD EPYC)."]}}